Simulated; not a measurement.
{"formula": "Sr3Ir2O9", "space_group": "R-3c", "property": "relaxed structure and formation energy", "method": {"name": "r²SCAN", "program": "our DFT code", "known_error": "On oxides and halides in our tests, it missed measured formation enthalpies by 0.07 eV per atom and volumes by 1% on average. Its competing phases and elements may have used any of our builds. Put on one zero, their energies agreed within 0.13 meV per atom in nine of ten, but about one magnetic run in fifty ended in another state."}, "notes": ["A learned potential took the relaxation's first steps, and DFT finished it. No distortion of lower symmetry was looked for, except any that an order of spins or orbitals brings, so the crystal may be unstable against one.", "The values with spin–orbit coupling rest on a further run, with no atom moved and the spins started along c. All the others leave it out. In our tests on six compounds, our DFT code and VASP differed by 0.01 eV per atom on average in the coupling's effect on the formation energy.", "The hull is built from a list of measured and predicted phases of these elements, in the same method. Most of those were relaxed by a learned potential and then loosely by DFT, which in a few left the potential's cell as it was.", "In our tests the cohesive energies of 22 transition metals missed by 0.4 eV per atom on average, and a compound carries its elements' errors in proportion.", "A label such as O1 counts that element's sites, in the structure's order.", "The formation energy is relative to fcc Sr (ferromagnetic in r²SCAN, unlike the real metal; the moments lower that metal by about 8 meV per Sr atom), fcc Ir and O₂ molecules.", "With spin–orbit coupling a gap in r²SCAN is usually too narrow, so it needn't be nearer the real one than the gap without.", "The magnetic orders were compared without spin–orbit coupling, which is strong on Ir, and can change which is lowest.", "r²SCAN can choose the wrong magnetic order, or give one to a crystal that really has none."], "caution": "Some of these results are doubtful; see the notes after them.", "structure": {"cell": {"a": 9.658, "c": 13.531}, "sites": [["Sr", "18e", 0.3347, 0, 0.25], ["Ir", "12c", 0, 0, 0.1472], ["O", "18e", 0.8452, 0, 0.25], ["O", "36f", 0.0022, 0.1707, 0.416]], "relaxed_in": "r²SCAN", "before_relaxation": {"source": "a calculated one from the Alexandria database", "space_group": "R-3c", "cell": {"a": 9.786, "c": 13.738}, "sites": [["Sr", "18e", 0.3347, 0, 0.25], ["Ir", "12c", 0, 0, 0.1486], ["O", "18e", 0.844, 0, 0.25], ["O", "36f", 0.0026, 0.172, 0.4144]]}}, "values": {"formation_energy_eV_per_atom": -1.864, "energy_above_hull_meV_per_atom": 26, "cohesive_energy_eV_per_atom": 5.09, "band_gap_eV": 1.05, "gap_is_direct": false, "least_direct_gap_eV": 1.07, "density_g_per_cm3": 7.21, "volume_Å3_per_atom": 13.01, "magnetic_order": "antiferromagnetic", "kind_of_order_is_decided_in_this_method": true, "net_moment_μB_per_formula_unit": 0.0, "formation_energy_with_spin_orbit_eV_per_atom": -1.874, "band_gap_with_spin_orbit_eV": 0.76, "dimensions_of_bonding": 3, "is_polar": false, "nearest_neighbours_Å": {"Ir–O": 1.85, "Sr–O": 2.75}, "neighbours": {"Sr": "12 O at 2.75 to 2.83 Å [SrO₁₂ anticuboctahedron]", "Ir": "6 O (3 at 1.85 and 3 at 2.04 Å) [IrO₆ octahedron, uneven bonds, angles 79 to 100°]", "O1": "2 Ir at 2.04 Å (86° apart) and 4 Sr (2 at 2.80 and 2 at 2.83 Å)", "O2": "1 Ir at 1.85 Å and 4 Sr at 2.75 to 2.80 Å"}, "shortest_distances_of_other_pairs_Å": {"Ir–Ir": 2.78, "Sr–Ir": 3.33, "Sr–Sr": 3.93}, "lowest_mixture_of_other_formulas": [{"formula": "Sr7Ir4O19", "space_group": "C2/m", "share_of_atoms": 0.824, "formation_energy_eV_per_atom": -1.987, "structure_is_by_analogy": true}, {"formula": "Sr4Ir6O19", "space_group": "I23", "share_of_atoms": 0.159, "formation_energy_eV_per_atom": -1.56, "structure_is_from": "Alexandria"}, {"formula": "O2", "space_group": "C2/m", "share_of_atoms": 0.017, "formation_energy_eV_per_atom": -0.028, "structure_is_from": "the Materials Project"}], "energy_above_that_mixture_meV_per_atom": 23}, "notes_on_the_results": {"notes": ["Through its 12 O, Sr shares faces with 8 Sr and 4 Ir, and corners with 6 Sr and 4 Ir. Through its 6 O, Ir shares faces with 6 Sr and 1 Ir, and corners with 6 Sr.", "The crystal lies 26 meV per atom above another structure of this formula, one from our own calculations in space group Cm. That structure has a formation energy of −1.890 eV per atom and 12.7 Å³ per atom, and is listed with 14 atoms in its primitive cell. On its own mesh of k-points, that structure's gap is 0.7 eV in r²SCAN (a full calculation may find another magnetic order, and a gap that differs by about 1 eV).", "The band gap is indirect, from the zone-boundary point k = (0, 0.5, 1) to a point near k = (0, 0.26, 0.46). The least direct gap lies at Γ. Here k is in the reciprocal axes of the conventional cell.", "Without a U, the gap in r²SCAN of a compound with moments on an open d shell can be several times too narrow."]}, "run_times": {"relaxation_and_ground_state": ["The learned potential PET-MAD, first guess at the structure, which DFT may not use (28 atoms): 17 s on 4 vCPUs (AMD EPYC).", "Our DFT code, r²SCAN single point (28 atoms, 32 k-points, spin-polarised): 27 s on 4 vCPUs (Intel Xeon Platinum 8488C).", "Our DFT code, r²SCAN single point (28 atoms, 128 k-points, spin-polarised): 3 s on one H100 GPU.", "Our DFT code, r²SCAN single point (28 atoms, 108 k-points, spin-polarised): 10 s on 16 vCPUs (AMD EPYC).", "Our DFT code, r²SCAN relaxation (28 atoms, 54 k-points, spin-polarised, 7 steps): 14 s on 16 vCPUs (AMD EPYC).", "Our DFT code, r²SCAN single point (28 atoms, 54 k-points, light settings): 13 s on 4 vCPUs (AMD EPYC).", "Our DFT code, r²SCAN single point, 12 runs (spin-polarised): from 8 s (28 atoms, 54 k-points, light settings) to 23 s (56 atoms, 32 k-points, light settings) on 16 vCPUs (AMD EPYC), summing to 3.0 min.", "Our DFT code, r²SCAN relaxation (28 atoms, 32 k-points, spin-polarised, 6 steps): 23 s on 16 vCPUs (AMD EPYC).", "Our DFT code, r²SCAN single point with band energies, 4 runs (28 atoms, spin-polarised): from 18 s (3×3×3 k-mesh, bands at 11 k-points) to 45 s (108 k-points, bands at 43 k-points) on 16 vCPUs (AMD EPYC), summing to 2.1 min.", "Our DFT code, r²SCAN+SOC single point with band energies, 2 runs (28 atoms, 3×3×3 k-mesh): 27 s (bands at 11 k-points) and 29 s (with a search for the band edges over many further k-points) on 16 vCPUs (AMD EPYC).", "Together these used 1.9 vCPU-hours and 3 s of an H100."]}}